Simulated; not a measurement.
{"formula": "ScMg4Au5", "space_group": "P4/mmm", "property": "electric field gradients and quadrupole couplings", "method": {"name": "r²SCAN", "program": "dft", "known_error": "These runs use's own PAW data, which differ from the ground state's."}, "notes": ["The gradients are for atoms at rest. Vzz is the tensor's principal value of largest size. A coupling is the size of eQVzz/h, for the isotope's tabulated quadrupole moment Q (Stone, IAEA, INDC(NDS)-0833, 2021). A site's number counts its element's sites in the structure's order.", "Spin–orbit coupling is left out, which can move the gradients at and beside Au. In our tests it moved some heavy elements' by next to nothing, and Bi's in Bi₂Se₃ by over half."], "caution": "Some of these results are doubtful; see the notes after them.", "structure": {"cell": {"a": 3.287, "c": 16.572}, "sites": [["Sc", "1a", 0, 0, 0], ["Mg", "2g", 0, 0, 0.2054], ["Mg", "2g", 0, 0, 0.4024], ["Au", "1d", 0.5, 0.5, 0.5], ["Au", "2h", 0.5, 0.5, 0.1038], ["Au", "2h", 0.5, 0.5, 0.3044]], "relaxed_in": "r²SCAN", "starting_structure": "a calculated one from the Alexandria database"}, "values": {"sites": {"Sc": {"Vzz_1e21_V_per_m2": -0.48, "asymmetry": 0.0, "isotope": "45Sc", "quadrupole_coupling_size_MHz": 2.54, "highest_NQR_line_MHz": 0.544}, "Mg1": {"Vzz_1e21_V_per_m2": -0.08, "asymmetry": 0.0, "isotope": "25Mg", "quadrupole_coupling_size_MHz": 0.395, "highest_NQR_line_MHz": 0.119}, "Mg2": {"Vzz_1e21_V_per_m2": 0.06, "asymmetry": 0.0, "isotope": "25Mg", "quadrupole_coupling_size_MHz": 0.277, "highest_NQR_line_MHz": 0.083}, "Au1": {"Vzz_1e21_V_per_m2": -1.92, "asymmetry": 0.0, "Vzz_axis": "along c", "isotope": "197Au", "quadrupole_coupling_size_MHz": 25.3, "highest_NQR_line_MHz": 12.7}, "Au2": {"Vzz_1e21_V_per_m2": -0.81, "asymmetry": 0.0, "Vzz_axis": "along c", "isotope": "197Au", "quadrupole_coupling_size_MHz": 10.7, "highest_NQR_line_MHz": 5.35}, "Au3": {"Vzz_1e21_V_per_m2": -2.22, "asymmetry": 0.0, "Vzz_axis": "along c", "isotope": "197Au", "quadrupole_coupling_size_MHz": 29.4, "highest_NQR_line_MHz": 14.7}}}, "ground_state": {"method": "r²SCAN", "program": "dft", "energy_above_hull_meV_per_atom": 11, "magnetic_order": "none"}, "notes_on_the_results": {"notes": ["At Au1, a coarser mesh of k-points changes the gradient by 6%.", "At Au2, a coarser mesh of k-points changes the gradient by 11%.", "At Au3, a coarser mesh of k-points changes the gradient by 7%.", "By Löwdin's projections in the DFT code, Au1's d orbitals hold 9.83 electrons, and dxy + dx²−y² − (dxz + dyz)/2 − dz² is 0.00, with z along the axis of Vzz; Au2's d orbitals hold 9.70 electrons, and dxy + dx²−y² − (dxz + dyz)/2 − dz² is 0.00, with z along the axis of Vzz; Au3's d orbitals hold 9.84 electrons, and dxy + dx²−y² − (dxz + dyz)/2 − dz² is 0.00, with z along the axis of Vzz. These counts move charge from anions to cations, so they compare only between sites with like neighbours, and to about 0.03 electron. A positive imbalance makes Vzz more positive, but uneven p orbitals, which aren't counted, often outweigh it.", "The gradient at Au1, Au2 and Au3 is less sure than the known error says. Those of linear gold(I) were 11 to 38% too small, and those of square-planar gold(III) up to 1.9 mm/s off, most of all where the measured one is near zero.", "At Sc, Mg1 and Mg2, a coarser mesh of k-points may change the gradient by up to a quarter, or by 0.04 × 10²¹ V/m² where it is small."]}, "run_times": {"this_property": ["r²SCAN single point with electric field gradients (10 atoms, 2,352 k-points): 3.0 min on 4 vCPUs (Intel Xeon).", "r²SCAN single point with electric field gradients on a coarser k-mesh as a check (10 atoms, 1,024 k-points): 54 s on 4 vCPUs (Intel Xeon).", "r²SCAN single point (10 atoms, 484 k-points): 20 s on 4 vCPUs (AMD EPYC).", "Together these used 17 vCPU-minutes."]}}